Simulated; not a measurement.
{"formula": "Na2TiWO6", "space_group": "P4mm", "property": "spin–orbit splittings at the band edges", "method": {"name": "r²SCAN with spin–orbit coupling", "program": "dft", "known_error": "In our tests on 11 semiconductors with no atom heavier than tellurium, r²SCAN's split-off energies were typically 5% under the measured ones (in Carrier and Wei, arXiv:cond-mat/0403409), while its gaps are usually too narrow, and its spin splittings have had only one test against measurement (Sakano et al., arXiv:1205.3005)."}, "notes": ["The bands, and so the gap, were made self-consistent with spin–orbit coupling, with no atom moved.", "The remaining notes are on the crystal's structure and ground state.", "The gap in r²SCAN is typically 20 to 30% too narrow, by our tests."], "structure": {"cell": {"a": 5.42, "c": 3.96}, "sites": [["Na", "2c", 0.5, 0, 0], ["Ti", "1a", 0, 0, 0.5217], ["W", "1b", 0.5, 0.5, 0.5221], ["O", "1a", 0, 0, 0.0795], ["O", "1b", 0.5, 0.5, 0.066], ["O", "4d", 0.2555, 0.2555, 0.5758]], "relaxed_in": "r²SCAN", "starting_structure": "a calculated one from the Alexandria database"}, "values": {"r²SCAN_gap_without_the_coupling_eV": 1.94, "r²SCAN_gap_with_the_coupling_eV": 1.93, "valence_top_at": "Z", "conduction_bottom_at": "Γ", "valence_spin_splitting_meV": 0, "valence_spin_splitting_coefficient_α_eV_Å": "under 0.05", "conduction_spin_splitting_meV": 0, "conduction_spin_splitting_coefficient_α_eV_Å": "under 0.05"}, "ground_state": {"method": "r²SCAN", "program": "dft", "energy_above_hull_meV_per_atom": 38, "magnetic_order": "none"}, "notes_on_the_results": {"notes": ["Without the coupling, the valence edge at Z has three levels within 236 meV. With it, the second pair of levels there lies 226 meV lower than the first, and the third 245 meV lower. The closest fit to one threefold level has a split-off energy of 27 meV. That doesn't count as a value, since unrelated levels can fit so small an energy by chance.", "Without the coupling, the conduction edge isn't a threefold level that lies clear of the other bands, so it gets no split-off energy.", "Spins at the valence edge: the band's two branches lie within 1 meV of each other. Near Z they have no splitting that is linear in k, or one with a coefficient under 0.05 eV Å.", "Spins at the conduction edge: the band's two branches lie within 1 meV of each other. Near Γ they have no splitting that is linear in k, or one with a coefficient under 0.05 eV Å. The fit gives about 0.021, which is too small to be resolved here."]}, "run_times": {"this_property": ["r²SCAN+SOC single point with band energies (10 atoms, 72 k-points, with a search for the band edges over many further k-points): 23 s on 16 vCPUs (Intel Xeon)."]}}